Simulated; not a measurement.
{"formula": "Al10Ge2O19", "space_group": "Cmc2_1", "property": "lattice thermal conductivity", "of": {"temperature_K": 300}, "method": {"name": "the phonons' Boltzmann equation with three-phonon, four-phonon and isotope scattering, and wave-like tunnelling between branches, on forces from r²SCAN", "program": "The DFT code, phono3py 4.13 and FourPhonon 1.3, with our own scripts for the force constants", "known_error": "Our test against measurement left out runs that failed such a check."}, "notes": ["The crystal is taken as perfectly ordered, and any mixing of its elements on one kind of site, as in a solid solution, would usually lower the conductivity, and greatly if their masses differ widely.", "An element's sites are numbered in the order in which the structure lists them.", "Wavevectors q are in the reciprocal axes of the conventional cell. After ≡ comes the shortest equivalent one.", "The remaining notes are on the crystal's structure and ground state.", "The gap in r²SCAN is typically 20 to 30% too narrow, by our tests."], "caution": "Some of these results are doubtful; see the notes after them.", "values": {"conductivity_W_per_m_K": null}, "structure": {"cell": {"a": 5.866, "b": 30.504, "c": 7.754}, "sites": [["Al", "4a", 0, 0.0236, 0], ["Al", "4a", 0, 0.0986, 0.3449], ["Al", "4a", 0, 0.2767, 0.0299], ["Al", "4a", 0, 0.3557, 0.3635], ["Al", "4a", 0, 0.4016, 0.8438], ["Al", "4a", 0, 0.4716, 0.5138], ["Al", "8b", 0.2431, 0.4411, 0.1712], ["Al", "8b", 0.2472, 0.3147, 0.6992], ["Ge", "4a", 0, 0.118, 0.9658], ["Ge", "4a", 0, 0.2552, 0.3871], ["O", "4a", 0, 0.0257, 0.6053], ["O", "4a", 0, 0.0758, 0.1267], ["O", "4a", 0, 0.0982, 0.7579], ["O", "4a", 0, 0.1535, 0.2719], ["O", "4a", 0, 0.2254, 0.139], ["O", "4a", 0, 0.282, 0.5899], ["O", "4a", 0, 0.3033, 0.2409], ["O", "4a", 0, 0.3428, 0.8011], ["O", "4a", 0, 0.4022, 0.2446], ["O", "4a", 0, 0.4275, 0.6506], ["O", "4a", 0, 0.4753, 0.0988], ["O", "8b", 0.2447, 0.1524, 0.9885], ["O", "8b", 0.2468, 0.0893, 0.4586], ["O", "8b", 0.2463, 0.2764, 0.8996], ["O", "8b", 0.249, 0.468, 0.3876]], "relaxed_in": "r²SCAN", "starting_structure": "a calculated one from the Materials Project"}, "ground_state": {"method": "r²SCAN", "program": "dft", "energy_above_hull_meV_per_atom": 67, "magnetic_order": "none"}, "notes_on_the_results": {"notes": ["The conductivity isn't settled, since the mesh of phonons is too coarse for it.", "The solution itself came to 6.41 W/(m K), as a mean over directions. That and the figures below may be far off, and count as no values. The force constants were fitted to the forces in 70 randomly displaced supercells, with Born charges found by perturbation theory with r²SCAN.", "By direction, the solution came to 9.29 W/(m K) along a, 5.21 along b and 4.71 along c. These values by direction aren't settled, since the mesh of phonons is too coarse for them.", "The heat capacity is 2.40 MJ/(m³ K). In displacements as large as classical thermal motion's, the cubic forces are 13% of the harmonic ones. The strongest bonds set that figure, which says little of a loosely held atom. Over all the modes, most of which carry little heat, the phonons' widths are on average 1.2% of their frequencies. Four-phonon collisions make 7% of the scattering of those that carry the heat.", "Half of the heat is carried by phonons below 76 cm⁻¹, and nine tenths below 268, in a spectrum that reaches 1042. Half is carried by free paths of over 52 nm, in modes that hold 0.46% of the heat capacity. Half is carried by phonons that are faster than 4.1 km/s, and half by those that live longer than 13 ps. These medians follow whichever modes still carry the heat, so more scattering can raise them.", "By frequency, in steps of 50 cm⁻¹ from zero, the shares of the heat are 18, 45, 17, 5, 3, 2, 2 and 2%, with 4% above 400. By branch, counted from the lowest at each wavevector, the first 6 carry 19, 30, 9, 5, 5 and 2%, and the other 180 together 30%.", "These are the 8 modes with the largest shares of the heat on this mesh of 90 wavevectors, each with its number of equivalent wavevectors, its frequency, speed and lifetime, and their joint share: branch 2 at q = (1/5, 1/3, 0), ×4, 62 cm⁻¹, 5.0 km/s, 26 ps, 6.1%; branch 1 at q = (0, 1/3, 0), ×2, 16 cm⁻¹, 4.4 km/s, 320 ps, 5.9%; branch 3 at q = (0, 1/3, 0), ×2, 30 cm⁻¹, 8.1 km/s, 69 ps, 4.3%; branch 2 at q = (0, 1/3, 1/3), ×4, 74 cm⁻¹, 4.4 km/s, 17 ps, 4.2%; branch 2 at q = (1/5, 0, 0), ×2, 60 cm⁻¹, 5.1 km/s, 29 ps, 4.0%; branch 2 at q = (1/5, 2/3, 0), ×4, 67 cm⁻¹, 4.6 km/s, 20 ps, 3.2%; branch 1 at q = (1/5, 0, 0), ×2, 50 cm⁻¹, 4.3 km/s, 32 ps, 3.1%; branch 1 at q = (1/5, 1/3, 0), ×4, 53 cm⁻¹, 4.1 km/s, 19 ps, 2.9%. The modes nearest Γ also stand for the longer waves that the mesh misses, so their shares, and those of the lowest frequencies, depend on the mesh.", "It would be 8% higher without four-phonon scattering, 1% higher with one isotope of each element, and the same by relaxation times, which treat every collision as resisting the flow. Tunnelling between modes gives 15% of it, or 0.94 W/(m K), which is left out of the shares of the heat above. Our own correction for the longest sound waves, which phono3py's mesh samples poorly, has taken 6% off the conductivity. In grains of 100 nm, whose walls scatter every phonon, it is 4.39 W/(m K), or 68% as much. That includes 0.95 W/(m K) of tunnelling, which was calculated again with the walls' scattering added to the modes' widths. Of the heat in those grains, tunnelling aside, half is carried below 106 cm⁻¹ and nine tenths below 341, and the lowest three branches carry 42%. Tunnelling isn't calculated again for the mean values without four-phonon scattering and with one isotope of each element, but is held at 0.94 W/(m K).", "By the fitted force constants, the lowest optical mode at Γ is 79 cm⁻¹, moving the atoms mostly along c, with 39% of its kinetic energy on O, 31% on Ge (26% on Ge2) and 30% on Al; and the lowest mode of the waves that double the cell, at the zone-boundary point q = (1, 0, 0) ≡ (0, 1, 0), is 45 cm⁻¹, moving the atoms mostly along a, with 39% of its kinetic energy on O, 32% on Ge (18% on Ge2 and 14% on Ge1) and 29% on Al (11% on Al8). A mode can be low because its atoms are heavy, so these shares needn't show which atom is held most loosely.", "A separate calculation of its harmonic spectrum, by frozen waves, found no imaginary mode at its own wavevectors."]}, "run_times": {"this_property": ["Drawing of randomly displaced supercells: 13 s on 4 vCPUs (AMD EPYC).", "r²SCAN single point, 11 runs: from 38 s (186 atoms, 2 k-points) to 2.3 min (310 atoms, 1 k-point) on 4 vCPUs, summing to 14 min.", "r²SCAN single point, 56 runs: from 11 s (186 atoms, 2 k-points) to 72 s (310 atoms, 2 k-points) on 16 vCPUs, summing to 27 min.", "r²SCAN single point, 7 runs: from 3 s (310 atoms, 1 k-point) to 4 s (186 atoms, 2×2×2 k-mesh) on one H100 GPU, summing to 24 s.", "r²SCAN DFPT permittivity and Born charges with their ground state (62 atoms, 20 k-points, further k-points of its own for the field's response): 36 s on 16 vCPUs (AMD EPYC).", "phono3py and FourPhonon, phonon Boltzmann transport with three-phonon scattering and randomly sampled four-phonon processes, after a fit of force constants to given forces (62 atoms, 90 three-phonon q-points): 34 min on 32 vCPUs (Intel Xeon).", "Together these used 27 vCPU-hours and 24 s of an H100."]}}